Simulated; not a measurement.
{"formula": "Ca2MnH6", "space_group": "Fm-3m", "property": "magnetic ground state among collinear orders", "method": {"name": "r²SCAN", "program": "dft", "known_error": "On insulators without a U in our tests, it told rightly whether a magnet has a net moment or is an antiferromagnet in 124 of 135, missed measured ordered moments by 0.4 μB on average, and gave an order to 9 of 22 that really have none. Its competing phases and elements may have used any of our builds. Put on one zero, their energies agreed within 0.13 meV per atom in nine of ten, but about one magnetic run in fifty ended in another state."}, "notes": ["The moments are spins alone, and a site's is that within a sphere whose radius is about 0.4 of its atom's shortest bond."], "caution": "Some of these results are doubtful; see the notes after them.", "values": {"magnetic_order": "antiferromagnetic", "kind_of_order_is_decided_in_this_method": true, "net_moment_μB_per_formula_unit": 0.0, "site_moments_μB": {"Mn": [0.77, -0.77]}, "list_of_orders_from_another_structure_or_filling": [{"order": "the ground state's order (spins opposed in 2/3 of the Mn–Mn pairs at 5.01 Å and none at 7.08 Å)", "energy_meV_per_magnetic_atom": -219}, {"order": "spins opposed in half of the Mn–Mn pairs at 5.01 Å and all at 7.08 Å", "energy_meV_per_magnetic_atom": -56}, {"order": "spins opposed in 2/3 of the Mn–Mn pairs at 5.01 Å and 1/3 at 7.08 Å", "energy_meV_per_magnetic_atom": -47}, {"order": "parallel spins", "energy_meV_per_magnetic_atom": 0}]}, "structure": {"cell": {"a": 7.077}, "sites": [["Ca", "8c", 0.25, 0.25, 0.25], ["Mn", "4a", 0, 0, 0], ["H", "24e", 0.2331, 0, 0]], "relaxed_in": "r²SCAN", "starting_structure": "a calculated one, made by putting other elements into a structure from the Materials Project or the Crystallography Open Database and relaxing it with the learned potential PET-OMat"}, "ground_state": {"method": "r²SCAN", "program": "dft", "energy_above_hull_meV_per_atom": 0}, "notes_on_the_results": {"notes": ["By their coarse meshes of k-points, the list's energies can be several meV off.", "Spins are opposed in 2/3 of the Mn–Mn pairs at 5.00 Å and in none at 7.08 Å. The spins form alternating (100) layers, 3.5 Å apart.", "This is the lowest state found from eight collinear starts. The list's distances and energies, per Mn, are from rougher runs with fewer k-points, on the structure to which parallel spins first relaxed. With the two compared states relaxed and with the full k-points, this state lies 2.4 meV per Mn below parallel spins. The list leaves out the state without moments, which lies at +363. In the list, the states at −56, −47 and 0 are metals.", "Parallel spins gain 239 meV per Mn by a distortion that changes the crystal's symmetry, to which an opposed order led, and the comparison allows for that.", "In its magnetic order, a distortion strains the crystal by up to 2.1% and shifts atoms by up to 0.04 Å, which is averaged out in the structure that is given.", "The list is from before parallel spins gained 239 meV per Mn, so its differences hold much of that gain, and aren't couplings of the spins.", "Without a U, the gap in r²SCAN of a compound with moments on an open d shell can be several times too narrow."]}}